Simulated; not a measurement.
{"formula": "Hf3Zr2Bi2", "space_group": "C2/m", "property": "relaxed structure and formation energy", "method": {"name": "r²SCAN", "program": "dft", "known_error": "On compounds other than oxides and halides in our tests, it missed measured formation enthalpies by 0.06 eV per atom and volumes by 1.6% on average. Its competing phases and elements may have used any of our builds. Put on one zero, their energies agreed within 0.13 meV per atom in nine of ten, but about one magnetic run in fifty ended in another state."}, "notes": ["A learned potential took the relaxation's first steps, and DFT finished it. No distortion of lower symmetry was looked for, except any that an order of spins or orbitals brings, so the crystal may be unstable against one.", "The values with spin–orbit coupling rest on a further run, with no atom moved. All the others leave it out. In our tests on four compounds of Pb, formation energies lay 0.12 eV per atom below measured enthalpies on average without the coupling, and 0.03 below with it.", "The hull is built from a list of measured and predicted phases of these elements, in the same method. Most of those were relaxed by a learned potential and then loosely by DFT, which in a few left the potential's cell as it was.", "In our tests the cohesive energies of 22 transition metals missed by 0.4 eV per atom on average, and a compound carries its elements' errors in proportion.", "Without spin–orbit coupling, which lowers free atoms of Tl, Pb, Bi and Po, the cohesive energy is too high.", "The states at the Fermi level are averaged over about 0.1 eV.", "A label such as Hf1 counts that element's sites, in the structure's order.", "The formation energy is relative to hcp Hf, ω-Zr (lower in r²SCAN than its usual form) and rhombohedral Bi.", "Our list of phases has no other structure of this formula, so none was compared."], "structure": {"cell": {"a": 10.926, "b": 4.024, "c": 7.744, "beta": 104.04}, "sites": [["Hf", "2a", 0, 0, 0], ["Hf", "4i", 0.1257, 0, 0.449], ["Zr", "4i", 0.405, 0, 0.2592], ["Bi", "4i", 0.3154, 0, 0.8191]], "relaxed_in": "r²SCAN", "before_relaxation": {"source": "a calculated one from the Alexandria database", "space_group": "C2/m", "cell": {"a": 10.956, "b": 4.024, "c": 7.767, "beta": 103.23}, "sites": [["Hf", "2a", 0, 0, 0], ["Hf", "4i", 0.1257, 0, 0.4484], ["Zr", "4i", 0.4087, 0, 0.2632], ["Bi", "4i", 0.3114, 0, 0.8229]]}}, "values": {"formation_energy_eV_per_atom": -0.213, "energy_above_hull_meV_per_atom": 75, "cohesive_energy_eV_per_atom": 5.22, "band_gap_eV": 0.0, "states_at_fermi_level_per_eV_per_atom": 0.67, "unenhanced_sommerfeld_coefficient_mJ_per_K2_per_mol_of_atoms": 1.59, "density_g_per_cm3": 11.42, "volume_Å3_per_atom": 23.59, "magnetic_order": "none", "formation_energy_with_spin_orbit_eV_per_atom": -0.191, "band_gap_with_spin_orbit_eV": 0.0, "states_at_fermi_level_with_spin_orbit_per_eV_per_atom": 0.68, "dimensions_of_bonding": 3, "is_polar": false, "nearest_neighbours_Å": {"Hf–Bi": 2.95, "Hf–Hf": 3.04, "Zr–Bi": 3.08}, "neighbours": {"Hf1": "4 Bi at 2.95 Å, 4 Zr at 3.19 Å and 2 Hf at 3.41 Å", "Hf2": "4 Hf (1 at 3.04, 2 at 3.32 and 1 at 3.41 Å), 3 Bi (2 at 3.07 and 1 at 3.10 Å) and 5 Zr (2 at 3.10, 2 at 3.21 and 1 at 3.69 Å)", "Zr": "4 Bi (2 at 3.08, 1 at 3.26 and 1 at 3.31 Å) and 7 Hf (6 at 3.10 to 3.21 and 1 at 3.69 Å)", "Bi": "5 Hf (2 at 2.95, 2 at 3.07 and 1 at 3.10 Å) and 4 Zr (2 at 3.08, 1 at 3.26 and 1 at 3.31 Å)"}, "shortest_distances_of_other_pairs_Å": {"Zr–Zr": 3.8, "Bi–Bi": 3.98}, "lowest_mixture_of_other_formulas": [{"formula": "Hf2ZrBi", "space_group": "Cmcm", "share_of_atoms": 0.735, "formation_energy_eV_per_atom": -0.256, "structure_is_by_analogy": true}, {"formula": "Zr10Bi7", "space_group": "P-31m", "share_of_atoms": 0.173, "formation_energy_eV_per_atom": -0.463, "structure_is_by_analogy": true}, {"formula": "Hf2Bi", "space_group": "C2/m", "share_of_atoms": 0.092, "formation_energy_eV_per_atom": -0.212, "structure_is_from": "the Materials Project"}], "energy_above_that_mixture_meV_per_atom": 75}, "notes_on_the_results": {"notes": ["No lower state came from starting with parallel or opposed spins."]}, "run_times": {"relaxation_and_ground_state": ["The learned potential PET-MAD, first guess at the structure, which DFT may not use (7 atoms): 10 s on 4 vCPUs (AMD EPYC).", "r²SCAN single point, 7 runs (7 atoms): from 24 s (60 k-points, spin-polarised) to 56 s (200 k-points, spin-polarised, light settings) on 4 vCPUs (Intel Xeon), summing to 4.2 min.", "r²SCAN single point, 5 runs: from 12 s (14 atoms, 100 k-points, spin-polarised, light settings) to 67 s (14 atoms, 120 k-points, spin-polarised, light settings) on 16 vCPUs, summing to 3.0 min.", "r²SCAN relaxation (7 atoms, 240 k-points, 8 steps): 37 s on 16 vCPUs (Intel Xeon).", "r²SCAN single point with band energies (7 atoms, 288 k-points, bands at 369 k-points): 12 s on 16 vCPUs (AMD EPYC).", "r²SCAN single point with density of states (7 atoms, 128 k-points, 1,024-point k-mesh for the density of states): 17 s on 16 vCPUs (Intel Xeon).", "r²SCAN+SOC single point with density of states (7 atoms, 128 k-points, 1,024-point k-mesh for the density of states): 80 s on 16 vCPUs (Intel Xeon).", "Together these used 1.8 vCPU-hours."]}}